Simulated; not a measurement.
{"formula": "CaSiO3", "space_group": "P2_1/c", "property": "electric field gradients and quadrupole couplings", "method": {"name": "r²SCAN", "program": "dft", "known_error": "In our tests on 74 crystals, 83 quadrupole couplings of various elements lay typically 10% from the measured ones, and within 25% four times in five, though small ones can be far off."}, "notes": ["The gradients are for atoms at rest. Vzz is the tensor's principal value of largest size. A coupling is the size of eQVzz/h, for the isotope's tabulated quadrupole moment Q (Stone, IAEA, INDC(NDS)-0833, 2021). A site's number counts its element's sites in the structure's order.", "The remaining notes are on the crystal's structure and ground state.", "A crystal with this formula and space group has been made, but this one began from another, predicted structure, and needn't have the same arrangement of atoms.", "The gap in r²SCAN is typically 20 to 30% too narrow, by our tests."], "caution": "Some of these results are doubtful; see the notes after them.", "structure": {"cell": {"a": 7.144, "b": 5.92, "c": 12.83, "beta": 115.28}, "sites": [["Ca", "4e", 0.2153, 0.1063, 0.1257], ["Ca", "4e", 0.2573, 0.5756, 0.35], ["Si", "4e", 0.1501, 0.0896, 0.4071], ["Si", "4e", 0.4451, 0.6539, 0.1241], ["O", "4e", 0.0095, 0.6263, 0.8502], ["O", "4e", 0.0448, 0.1694, 0.9044], ["O", "4e", 0.3028, 0.1096, 0.3382], ["O", "4e", 0.3142, 0.0607, 0.5448], ["O", "4e", 0.3888, 0.6207, 0.5484], ["O", "4e", 0.4282, 0.6721, 0.2433]], "relaxed_in": "r²SCAN", "starting_structure": "a calculated one from the Alexandria database"}, "values": {"sites": {"Ca1": {"Vzz_1e21_V_per_m2": -2.71, "asymmetry": 0.93, "isotope": "43Ca", "quadrupole_coupling_size_MHz": 2.67, "highest_NQR_line_MHz": 0.52}, "Ca2": {"Vzz_1e21_V_per_m2": -5.28, "asymmetry": 0.41, "isotope": "43Ca", "quadrupole_coupling_size_MHz": 5.21, "highest_NQR_line_MHz": 1.1}, "Si1": {"Vzz_1e21_V_per_m2": -4.53, "asymmetry": 0.67}, "Si2": {"Vzz_1e21_V_per_m2": -3.95, "asymmetry": 0.7}, "O1": {"Vzz_1e21_V_per_m2": 4.21, "asymmetry": 0.63, "Vzz_axis": "towards a neighbouring Si", "isotope": "17O", "quadrupole_coupling_size_MHz": 2.61, "highest_NQR_line_MHz": 0.734}, "O2": {"Vzz_1e21_V_per_m2": 4.73, "asymmetry": 0.27, "Vzz_axis": "towards a neighbouring Si", "isotope": "17O", "quadrupole_coupling_size_MHz": 2.93, "highest_NQR_line_MHz": 0.866}, "O3": {"Vzz_1e21_V_per_m2": 7.25, "asymmetry": 0.22, "Vzz_axis": "at 20° to its shortest bond (to Si)", "isotope": "17O", "quadrupole_coupling_size_MHz": 4.49, "highest_NQR_line_MHz": 1.33}, "O4": {"Vzz_1e21_V_per_m2": 7.43, "asymmetry": 0.34, "Vzz_axis": "at 25° to its shortest bond (to Si)", "isotope": "17O", "quadrupole_coupling_size_MHz": 4.6, "highest_NQR_line_MHz": 1.35}, "O5": {"Vzz_1e21_V_per_m2": 3.59, "asymmetry": 0.17, "Vzz_axis": "towards a neighbouring Si", "isotope": "17O", "quadrupole_coupling_size_MHz": 2.22, "highest_NQR_line_MHz": 0.663}, "O6": {"Vzz_1e21_V_per_m2": 4.11, "asymmetry": 0.22, "Vzz_axis": "towards a neighbouring Si", "isotope": "17O", "quadrupole_coupling_size_MHz": 2.54, "highest_NQR_line_MHz": 0.755}}}, "ground_state": {"method": "r²SCAN", "program": "dft", "energy_above_hull_meV_per_atom": 30, "magnetic_order": "none"}, "notes_on_the_results": {"notes": ["By Löwdin's projections, O2's p orbital along the axis of Vzz holds 1.64 electrons, and the two across it 1.76 each on average; O3's p orbital along the axis of Vzz holds 1.60 electrons, and the two across it 1.79 each on average; O4's p orbital along the axis of Vzz holds 1.60 electrons, and the two across it 1.79 each on average. These counts move charge from anions to cations, so they compare only between sites with like neighbours, and to about 0.03 electron. In our tests an imbalance of under 0.2 electron followed the gradient poorly.", "Where the asymmetry is near 1, Vzz's sign and axis say little.", "The remaining notes are on the crystal's structure and ground state.", "The crystal lies 30 meV per atom above another structure of this formula, a measured one (COD 9005777) in space group P-1."]}, "run_times": {"this_property": ["r²SCAN single point with electric field gradients (40 atoms, 90 k-points): 14 s on 16 vCPUs (AMD EPYC).", "r²SCAN single point (40 atoms, 90 k-points): 28 s on 16 vCPUs (Intel Xeon).", "Together these used 11 vCPU-minutes."]}}